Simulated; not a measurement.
{"formula": "PbOs2O2Cl6", "space_group": "Immm", "property": "Bader charges", "method": {"name": "r²SCAN+rVV10, with Bader's analysis of the density", "program": "our DFT code", "known_error": "In our tests on over 100 crystals, our DFT code's and VASP's mean charges of an element differed by 0.01 e in the median, and by about 0.3 e at most, in perchlorates, where our DFT code's match a calculation with all the electrons."}, "notes": ["Sites are numbered by element in the order of the structure's list, and are given only where an element's atoms differ by 0.05 e or more.", "A Bader charge is not an oxidation state: in a salt it's usually smaller, and in an alloy it also counts how the atoms share the space.", "Our own script averages the atoms' charges, and gives any maximum of the density on a bond between two like atoms of a non-metal or metalloid to those atoms.", "The values leave out spin–orbit coupling.", "The remaining notes are on the crystal's structure and ground state.", "The ground state leaves out spin–orbit coupling, which may narrow or close its gap.", "Without a U, the gap in r²SCAN+rVV10 of a compound with moments on an open d shell can be several times too narrow.", "r²SCAN+rVV10 can choose the wrong magnetic order, or give one to a crystal that really has none."], "caution": "The crystal's structure or ground state is in some doubt; see the notes after the results.", "values": {"mean_charges_e": {"Pb": 1.32, "Os": 1.73, "O": -0.94, "Cl": -0.48}, "charges_of_unlike_sites_e": {"Cl1": -0.41, "Cl2": -0.52}, "mean_basin_volumes_Å3": {"Pb": 22.0, "Os": 13.2, "O": 12.4, "Cl": 24.8}}, "structure": {"cell": {"a": 3.707, "b": 10.548, "c": 11.368}, "sites": [["Pb", "2a", 0, 0, 0], ["Os", "4h", 0, 0.1699, 0.5], ["O", "4g", 0, 0.3297, 0], ["Cl", "4i", 0, 0, 0.3608], ["Cl", "8l", 0, 0.3354, 0.3574]], "relaxed_in": "r²SCAN+rVV10", "starting_structure": "a calculated one, made by putting other elements into a structure from the Materials Project or the Crystallography Open Database and relaxing it with the learned potential PET-OMat"}, "ground_state": {"method": "r²SCAN+rVV10", "program": "our DFT code", "energy_above_hull_meV_per_atom": 9, "magnetic_order": "antiferromagnetic"}, "notes_on_the_results": {"notes": ["The remaining notes are on the crystal's structure and ground state.", "The ground state leaves out spin–orbit coupling, which is strong on Os, and can change or remove the moments, and with them the order and any gap."]}, "run_times": {"this_property": ["Our DFT code, r²SCAN+rVV10 single point with Bader charges (22 atoms, 96 k-points, spin-polarised): 39 s on 16 vCPUs (Intel Xeon)."]}}